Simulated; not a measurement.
{"material": "Im-3m V(110) on C2/m TaSb₂(001)", "family": "joints between two conductors", "design": {"substrate": "TaSb2", "film": "V", "fit": 1}, "method": "One abrupt interface between two stoichiometric slabs in vacuum, at 0 K, with the film strained to the substrate. Indices are on the axes of each space group's standard setting. Each crystal was relaxed beforehand in r²SCAN+rVV10 in VASP. The learned potential PET-MAD ranked its faces and endings, and with D3 chose the arrangement, and but for magnetic metals and some other magnets set the film's thinning and inner displacements and each slab's far face, which DFT holds as they are. r²SCAN+rVV10 in our DFT code (PAW, 480 eV, dipole correction) relaxed up to 6 Å on each side of the interface, and the same atoms of each slab alone, for up to three pairs of endings. The values are those of the pair with the highest work of separation less the cost of its two cuts, which is the potential's less what the bare slabs gain in DFT.", "check_against_measurements": {"summary": "The works were compared with published values for 30 pairs. The 6 pairs of solid elements, whose values rest on estimated surface energies, were 0.27 J/m² off (root mean square), but the 24 of a metal on a carbide, nitride or boride, mostly measured as liquid drops and then raised by 28% (the median by which the solid metals' calculated surface energies exceed their liquids' measured surface tensions), were 1.3 J/m² too high on average, and their differences hardly beat predicting none (1.15 against 1.26 J/m²). The work functions of 41 faces, nearly all of elements, were 0.31 eV off, and 0.11 eV too low on average. Works between other compounds, and the distance, are unchecked. About a fifth of the library was added after this comparison: most of its magnets, ordered alloys and semimetals, every crystal of over 24 atoms, and those with Pr, Nd or a noble gas.", "properties": {"work of separation": {"bar": "missed, with an error in a change of 1.18 J/m², against a bar of 0.45 and 1.44 for predicting no change", "least_change_taken_as_resolved": "1.45 J/m²"}, "contact potential": {"bar": "missed, with an error in a change of 0.41 eV, against a bar of 0.30 and 0.82 for predicting no change", "least_change_taken_as_resolved": "0.45 eV"}}}, "warnings": ["V is taken to have no magnetic order, and so has no spin here, whether or not r²SCAN would give it a moment.", "Nothing tests how far the two crystals would react in time, or whether this interface could be grown. Other faces, endings or oxygen contents can give very different values."], "caution": "Some of these results are doubtful; see the notes after them.", "substrate": {"formula": "TaSb2", "space_group": "C2/m", "lattice_lengths_A": [10.245, 3.672, 8.328], "face": "(001)", "cells_in_the_ending": 1, "outer_planes_before_relaxing": "Ta, Sb at 0.6 Å, Sb at 2.2 Å, Ta at 2.7 Å", "on_the_relaxed_bare_face": "each element's outermost atom lies at a depth of 0.0 Å for Sb and 0.1 Å for Ta", "bare_work_function_eV": 3.76}, "film": {"formula": "V", "space_group": "Im-3m", "lattice_lengths_A": [2.979, 2.979, 2.979], "face": "(110)", "cells_in_the_ending": 1, "outer_planes_before_relaxing": "V, V at 2.1 Å", "note": "The lattice lengths are the unstrained crystal's, and the bare levels the strained film's.", "bare_work_function_eV": 4.97}, "fit": "12 cells of V(110) on 4 of TaSb₂(001), with [1-12] along [010], in 75.2 Å² and 120 atoms; the film is strained by +0.6% and −0.7% in the plane and +0.1% along its normal", "values": {"work_of_separation_J_per_m2": 4.03, "shortest_distance_across_A": 2.48, "contact_potential_eV": 1.22}, "standard_errors": {}, "definitions": {"work_of_separation_J_per_m2": "The energy to part the interface into two relaxed slabs, with the film still strained.", "shortest_distance_across_A": "The shortest distance between an atom of the substrate and one of the film.", "contact_potential_eV": "The film's work function less the substrate's, on the bare faces that join."}, "search": ["the learned potential PET-MAD, with D3's dispersion, relaxed 30 placings of 3 pairs of endings, and has a work of separation of 4.28 J/m² for this one", "TaSb₂ ends, before relaxing and in one cell of its face, in Ta, Sb at 0.6 Å, Sb at 2.2 Å, Ta at 2.7 Å"], "other_endings": ["in the same DFT with TaSb₂ ending in Sb, Sb at 0.5 Å, Ta at 2.5 Å, which ranks 1.28 J/m² behind: contact potential +0.34 eV and work of separation 2.78 J/m², with a bare work function of 4.64 eV for TaSb₂ and V–Sb nearest across (its joined cell's furthest atom, of V, moved 0.64 Å)", "in the same DFT with TaSb₂ ending in Sb, Ta at 2.0 Å, Sb at 2.5 Å, which ranks 1.39 J/m² behind: contact potential +0.23 eV and work of separation 2.52 J/m², with a bare work function of 4.74 eV for TaSb₂ and V–Sb nearest across (its joined cell's furthest atom, of V, moved 0.56 Å; less sure, for a rearranged bare slab)"], "bonding": "shortest distance across 2.48 Å (V–Ta, the film's atom first); contacts within 1.17 times their covalent radii and 0.7 Å of both atoms' shortest: V–Ta 16.0 per nm² at 2.48–3.06 Å, V–Sb 14.6 per nm² at 2.66–3.23 Å", "structure": {"cell_A": [[-7.344, 0.0, 0.0], [0.0, -10.245, 0.0], [0.0, 0.0, 38.4]], "symbols": "Sb Sb Ta Sb Sb Ta Sb Sb Ta Sb Sb Ta Sb Sb Ta Sb Sb Ta Sb Sb Ta Sb Sb Ta Sb Sb Ta Sb Sb Ta Sb Sb Ta Sb Sb Ta Sb Sb Ta Sb Sb Ta Sb Sb Ta Sb Sb Ta V V V V V V V V V V V V V V V V V V V V V V V V V V V V V V V V V V V V V V V V V V V V V V V V V V V V V V V V V V V V V V V V V V V V V V V V", "substrate_atoms": 48, "positions_from_the_learned_potential_A": [[-3.67, -4.65, 6.71], [-1.84, -2.49, 7.37], [-3.67, -3.47, 9.39], [-3.67, -0.55, 9.9], [-1.84, -2.78, 11.54], [-3.67, -4.97, 12.1], [-3.67, -0.74, 14.08], [-3.67, -3.48, 14.58], [-1.84, -4.42, 16.58], [-1.83, -1.49, 16.96], [-3.68, -3.72, 18.82], [-3.43, -0.79, 19.17], [-1.83, -9.78, 6.71], [-0.0, -7.61, 7.37], [-1.83, -8.59, 9.39], [-1.83, -5.67, 9.9], [-0.0, -7.9, 11.54], [-1.84, -10.09, 12.1], [-1.84, -5.86, 14.08], [-1.84, -8.61, 14.58], [-7.31, -9.51, 16.55], [-7.34, -6.59, 17.02], [-1.85, -8.69, 18.55], [-1.8, -5.89, 19.27], [-7.34, -4.65, 6.71], [-5.51, -2.49, 7.37], [-7.34, -3.47, 9.39], [-7.34, -0.55, 9.9], [-5.51, -2.78, 11.54], [-7.34, -4.97, 12.1], [-0.0, -0.74, 14.08], [0.0, -3.48, 14.58], [-5.5, -4.35, 16.55], [-5.5, -1.45, 17.11], [-7.34, -3.6, 18.82], [-0.2, -0.72, 19.19], [-5.51, -9.78, 6.71], [-3.67, -7.61, 7.37], [-5.51, -8.59, 9.39], [-5.51, -5.67, 9.9], [-3.67, -7.9, 11.54], [-5.51, -10.09, 12.1], [-5.51, -5.86, 14.08], [-5.51, -8.61, 14.58], [-3.71, -9.51, 16.54], [-3.68, -6.6, 17.04], [-5.53, -8.85, 18.99], [-5.58, -5.9, 19.1], [-0.69, -5.29, 31.69], [-6.8, -4.43, 29.72], [-0.68, -5.28, 27.58], [-6.79, -4.43, 25.49], [-0.64, -5.27, 23.46], [-6.87, -4.69, 21.26], [-0.69, -7.85, 31.69], [-6.8, -6.99, 29.72], [-0.68, -7.84, 27.58], [-6.79, -7.0, 25.51], [-0.66, -7.87, 23.43], [-6.78, -7.01, 21.25], [-3.13, -7.0, 31.69], [-1.91, -6.14, 29.72], [-3.13, -6.99, 27.58], [-1.9, -6.13, 25.51], [-3.17, -7.02, 23.43], [-1.86, -6.21, 21.68], [-5.58, -6.14, 31.69], [-4.36, -5.29, 29.72], [-5.58, -6.13, 27.58], [-4.36, -5.26, 25.49], [-5.56, -6.14, 23.37], [-4.23, -5.23, 21.24], [-0.69, -0.17, 31.69], [-6.8, -9.55, 29.72], [-0.68, -0.16, 27.58], [-6.81, -9.55, 25.5], [-0.7, -0.19, 23.41], [-6.9, -9.56, 21.39], [-3.13, -9.56, 31.69], [-1.91, -8.7, 29.72], [-3.13, -9.55, 27.58], [-1.91, -8.71, 25.51], [-3.13, -9.54, 23.38], [-1.89, -8.78, 21.2], [-5.58, -8.71, 31.69], [-4.36, -7.85, 29.72], [-5.58, -8.69, 27.58], [-4.36, -7.83, 25.49], [-5.58, -8.68, 23.38], [-4.25, -7.71, 21.21], [-0.69, -2.73, 31.69], [-6.8, -1.87, 29.72], [-0.68, -2.72, 27.58], [-6.8, -1.88, 25.49], [-0.71, -2.75, 23.36], [-6.85, -2.04, 21.36], [-3.13, -1.88, 31.69], [-1.91, -1.02, 29.72], [-3.13, -1.86, 27.58], [-1.91, -1.01, 25.48], [-3.17, -1.86, 23.36], [-1.93, -0.97, 21.37], [-5.58, -1.02, 31.69], [-4.36, -0.16, 29.72], [-5.58, -1.01, 27.58], [-4.36, -0.15, 25.49], [-5.6, -1.02, 23.41], [-4.51, -0.09, 21.37], [-3.13, -4.44, 31.69], [-1.91, -3.58, 29.72], [-3.13, -4.43, 27.58], [-1.91, -3.56, 25.49], [-3.13, -4.4, 23.36], [-1.93, -3.51, 21.13], [-5.58, -3.58, 31.69], [-4.36, -2.72, 29.72], [-5.58, -3.57, 27.58], [-4.35, -2.72, 25.48], [-5.57, -3.58, 23.34], [-4.34, -2.6, 21.28]], "relaxed_positions_A": [[-3.67, -4.65, 6.71], [-1.84, -2.49, 7.37], [-3.67, -3.47, 9.39], [-3.67, -0.55, 9.9], [-1.84, -2.78, 11.54], [-3.67, -4.97, 12.1], [-3.67, -0.74, 14.08], [-3.67, -3.48, 14.58], [-1.84, -4.41, 16.61], [-1.84, -1.45, 16.98], [-3.69, -3.74, 18.84], [-3.5, -0.83, 19.19], [-1.83, -9.78, 6.71], [0.0, -7.61, 7.37], [-1.83, -8.59, 9.39], [-1.83, -5.67, 9.9], [0.0, -7.9, 11.54], [-1.84, -10.09, 12.1], [-1.84, -5.86, 14.08], [-1.84, -8.61, 14.58], [-7.34, -9.51, 16.56], [-7.35, -6.58, 17.05], [-1.86, -8.73, 18.6], [-1.8, -5.87, 19.26], [-7.34, -4.65, 6.71], [-5.51, -2.49, 7.37], [-7.34, -3.47, 9.39], [-7.34, -0.55, 9.9], [-5.51, -2.78, 11.54], [-7.34, -4.97, 12.1], [0.0, -0.74, 14.08], [0.0, -3.48, 14.58], [-5.5, -4.37, 16.57], [-5.5, -1.43, 17.12], [-7.34, -3.62, 18.83], [-0.16, -0.73, 19.2], [-5.51, -9.78, 6.71], [-3.67, -7.61, 7.37], [-5.51, -8.59, 9.39], [-5.51, -5.67, 9.9], [-3.67, -7.9, 11.54], [-5.51, -10.09, 12.1], [-5.51, -5.86, 14.08], [-5.51, -8.61, 14.58], [-3.69, -9.5, 16.54], [-3.68, -6.58, 17.06], [-5.54, -8.87, 18.98], [-5.55, -5.91, 19.14], [-0.68, -5.31, 31.7], [-6.8, -4.45, 29.74], [-0.67, -5.3, 27.6], [-6.79, -4.44, 25.5], [-0.62, -5.28, 23.51], [-6.83, -4.66, 21.3], [-0.68, -7.87, 31.7], [-6.8, -7.01, 29.74], [-0.67, -7.86, 27.6], [-6.75, -7.01, 25.53], [-0.63, -7.88, 23.46], [-6.78, -7.01, 21.31], [-3.12, -7.01, 31.7], [-1.9, -6.16, 29.74], [-3.12, -7.0, 27.6], [-1.89, -6.15, 25.54], [-3.16, -7.02, 23.47], [-1.84, -6.24, 21.71], [-5.57, -6.16, 31.7], [-4.35, -5.3, 29.74], [-5.57, -6.15, 27.6], [-4.36, -5.27, 25.5], [-5.54, -6.15, 23.4], [-4.21, -5.25, 21.29], [-0.68, -0.18, 31.7], [-6.8, -9.57, 29.74], [-0.67, -0.17, 27.6], [-6.8, -9.58, 25.52], [-0.69, -0.19, 23.46], [-6.9, -9.56, 21.4], [-3.12, -9.58, 31.7], [-1.9, -8.72, 29.74], [-3.12, -9.56, 27.6], [-1.91, -8.73, 25.53], [-3.13, -9.56, 23.44], [-1.88, -8.81, 21.25], [-5.57, -8.72, 31.7], [-4.35, -7.86, 29.74], [-5.57, -8.71, 27.6], [-4.33, -7.84, 25.52], [-5.54, -8.71, 23.43], [-4.28, -7.73, 21.25], [-0.68, -2.75, 31.7], [-6.8, -1.89, 29.74], [-0.67, -2.73, 27.6], [-6.78, -1.88, 25.5], [-0.7, -2.76, 23.37], [-6.87, -2.0, 21.38], [-3.12, -1.89, 31.7], [-1.9, -1.03, 29.74], [-3.12, -1.88, 27.6], [-1.91, -1.03, 25.51], [-3.16, -1.88, 23.39], [-1.94, -0.99, 21.4], [-5.57, -1.04, 31.7], [-4.35, -0.18, 29.74], [-5.57, -1.03, 27.6], [-4.36, -0.19, 25.52], [-5.6, -1.04, 23.45], [-4.52, -0.08, 21.41], [-3.12, -4.45, 31.7], [-1.9, -3.59, 29.74], [-3.12, -4.44, 27.6], [-1.9, -3.58, 25.5], [-3.13, -4.41, 23.37], [-1.91, -3.51, 21.14], [-5.57, -3.6, 31.7], [-4.35, -2.74, 29.74], [-5.57, -3.59, 27.6], [-4.33, -2.73, 25.48], [-5.57, -3.58, 23.36], [-4.31, -2.61, 21.31]], "largest_force_eV_per_A": 0.052}, "notes_on_the_results": {"warnings": ["TaSb₂ has few states at its Fermi level, which its faces, strain or doping can therefore move, and it's calculated without spin–orbit coupling."]}, "run_times": ["structure search with the learned potential PET-MAD and D3 (120 atoms): 119 s on 16 vCPUs (AMD EPYC).", "r²SCAN+rVV10 relaxation of a slab in our DFT code, 7 runs (48 to 120 atoms): 82 to 431 s each on 16 vCPUs (AMD EPYC, Intel Xeon).", "r²SCAN+rVV10 single point of a slab in our DFT code, 3 runs (120 atoms): 257 to 381 s each on 60 vCPUs (AMD EPYC, Intel Xeon).", "r²SCAN+rVV10 single point of a slab in our DFT code, 4 runs (48 to 72 atoms): 161 to 455 s each on 16 vCPUs (Intel Xeon)."]}